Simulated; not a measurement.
{"formula": "Hg2Zn2OF6", "space_group": "Fd-3m", "property": "elastic stiffness", "method": {"name": "r²SCAN, from the stresses under strains of about 1% with the atoms relaxed, at 0 K", "program": "dft", "known_error": "In our tests of r²SCAN on semiconductors and insulators without moments, the bulk modulus was typically 6% from the measured one (167 crystals), and the shear modulus 4%, mostly too high (57)."}, "notes": ["The constants are the independent ones, in Voigt's notation.", "The first three moduli are a polycrystal's, as Hill's means of Reuss's and Voigt's bounds, and they give the sound speeds and the Debye temperature. The hydrostatic bulk modulus is a single crystal's, in the limit of zero pressure. The minimum conductivity is Cahill's estimate of what vibrations alone would carry in the same solid fully disordered, at high temperature, and isn't the crystal's.", "An elastically stable crystal can still have unstable vibrations.", "The values leave out spin–orbit coupling.", "The remaining notes are on the crystal's structure and ground state.", "The gap of a halide in r²SCAN is typically 25 to 35% too narrow, by our tests.", "With spin–orbit coupling a gap in r²SCAN is usually too narrow, so it needn't be nearer the real one than the gap without."], "structure": {"origin_choice": 2, "cell": {"a": 10.426}, "sites": [["Hg", "16c", 0, 0, 0], ["Zn", "16d", 0.5, 0.5, 0.5], ["O", "8a", 0.125, 0.125, 0.125], ["F", "48f", 0.4246, 0.125, 0.125]], "relaxed_in": "r²SCAN", "starting_structure": "a measured one from the Crystallography Open Database"}, "values": {"bulk_modulus_GPa": 114, "shear_modulus_GPa": 29.6, "young_modulus_GPa": 81.8, "poisson_ratio": 0.38, "elastically_stable": true, "elastic_constants_GPa": {"C11": 160, "C12": 91.1, "C44": 26.6}, "density_g_per_cm3": 7.76, "hydrostatic_bulk_modulus_GPa": 114, "bulk_modulus_bounds_GPa": [114, 114], "shear_modulus_bounds_GPa": [29.4, 29.8], "universal_anisotropy_index": 0.07, "bulk_over_shear_modulus": 3.86, "young_moduli_along_x_y_z_GPa": [94.5, 94.5, 94.5], "linear_compressibilities_along_x_y_z_per_TPa": [2.92, 2.92, 2.92], "longitudinal_sound_speed_km_per_s": 4.45, "transverse_sound_speed_km_per_s": 1.95, "mean_sound_speed_km_per_s": 2.21, "debye_temperature_K": 280, "minimum_lattice_thermal_conductivity_W_per_m_K": 0.85}, "ground_state": {"method": "r²SCAN", "program": "dft", "energy_above_hull_meV_per_atom": 0, "magnetic_order": "none"}, "run_times": {"this_property": ["r²SCAN relaxation in a fixed cell for the elastic constants, 2 runs (22 atoms, 4×4×4 k-mesh): 12 s (3 steps) and 19 s (4 steps) on 16 vCPUs (AMD EPYC).", "r²SCAN relaxation in a fixed cell for the elastic constants (22 atoms, 4×4×4 k-mesh, 1 step): 10 s on 4 vCPUs (AMD EPYC).", "Together these used 8.9 vCPU-minutes."]}}